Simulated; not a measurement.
{"layers_of": "CH3CH(CH2)CH3", "formula": "C4H9", "series": "Only the coverage changes.", "abbreviations": {"CH3CH(CH2)CH3": "isobutyl, C4H9"}, "face": "RuAl(110)", "about": "Part of a network of reactions for the thermal atomic layer deposition of RuAl on itself. The slab was cut from the crystal at rev-vdW-DF2's lattice (a = 2.993 Å), and is 6.3 Å thick, with its lowest 50% of atoms held and Al and Ru outermost. In rev-vdW-DF2 its surface energy is 42% above that of the lowest face that was tried, (100), at chemical potentials midway between those of the film's equilibria with its two neighbouring solids. In rev-vdW-DF2's tests of this slab with Cl, CO and an adatom, a finer k-mesh than the energies' moved an energy of adsorption by up to 0.007 eV (0.4%), a wider cell (where the site was the same) by 0.01 eV (0.6%), and more held layers by 0.05 eV (2.7%), where the percentages are of those energies' mean size. The clean slab has no moment in rev-vdW-DF2, but r²SCAN+rVV10 has a magnetic state that is 1 meV an atom lower, which isn't used.", "method": "Plane-wave PAW DFT in our DFT code. rev-vdW-DF2 made the structures and vibrations, from starts that learned potentials proposed, and r²SCAN+rVV10, optB88-vdW and RPBE are single points on those structures. optB88-vdW is close kin to rev-vdW-DF2, so their agreement shows little. RPBE has no dispersion, so it binds large fragments too weakly, to the slab and to each other. A star marks what is adsorbed. Energies are electronic, with no zero-point energy unless they say so. PET-MAD ran with D3 dispersion. The slab is Al32Ru32, with its lowest 32 atoms held, in a cell of 1.01 nm² by 25 Å, with a dipole correction. Its k-mesh is 2×2 shifted for structures and 3×3 for energies, which are extrapolated from a Gaussian smearing of 0.2 eV. Each energy had a search for lower electronic states. rev-vdW-DF2's also tested for a magnet, and the other methods have spin only where it found one. Each layer is the lowest that was found with every copy whole and touching the slab, and with no atom of the slab over about 1.8 Å from its site. It has to repeat with the cell, so an order that doesn't fit is missed. Copies may not come within bonding distance, of about 1.25 single bonds, except by metal, Si or B atoms, or as bare P. Nothing here tests a layer against breaking up, or against a compound of the film.", "known_errors": ["Against 9 binding energies of H, O and small molecules on Ru, Rh and Ir, derived from measurements, the mean absolute error was 0.33 eV (29% of the mean size) in rev-vdW-DF2, 0.49 (43%) in r²SCAN+rVV10, 0.33 (29%) in optB88-vdW and 0.29 (25%) in RPBE. In rev-vdW-DF2, all of them were too strong. RPBE's error is mostly that of NH₃ and two alkanes, which it binds too weakly or not at all. In rev-vdW-DF2, 7 differences between them of over 0.2 eV (0.61 on average) were 25% off, and 100% had the right sign. So rev-vdW-DF2 missed our pass mark (0.2 eV and 25%, with differences under 50% off and 85% right in sign). Trends between faces are barely tested. No measured case had a halogen, a precursor or a large ligand, or was on Mo or a compound.", "Against the 7 densest layers seen in vacuum on Ru and Rh, the mean absolute error was 0.10 of a layer (17% of the mean size) in rev-vdW-DF2, 0.14 (23%) in r²SCAN+rVV10, 0.10 (17%) in optB88-vdW and 0.08 (14%) in RPBE. Ours end where one more molecule binds by under 30 kT, partly at assumed temperatures, and Cl's and Br's were 56% and 31% too dense in rev-vdW-DF2, though slow sticking may limit the measured ones. Against 2 measured falls of binding with coverage on Ru, the mean absolute error was 0.18 eV (41% of the mean size) in rev-vdW-DF2, 0.15 (34%) in r²SCAN+rVV10, 0.18 (40%) in optB88-vdW and 0.07 (16%) in RPBE. So rev-vdW-DF2 met our pass mark (20% in the layers, and 0.2 eV and 50% in the falls). No measured case was of a large ligand, or on Mo or a compound.", "For 42 random fragments and faces, a search twice as long from another seed differed by 0.010 eV a copy on average over 216 counts (4% of their mean change with coverage), and 0.24 at worst, where no atom of the slab had moved by over 0.8 Å. Where one had, it was 0.037 eV a copy on average over 69 counts (11% of their mean change with coverage), and 0.23 at worst.", "In 54 random cases with no spin in the narrower cells, VASP's r²SCAN+rVV10 gave the changes in a copy's mean energy with coverage within 0.011 eV of this program's on average (2.4% of their mean size), and 0.05 eV at worst."], "search": "At each count the learned potential PET-MAD began 48 to 112 relaxations, of ordered and random arrangements and of changes to the lowest. Another learned potential also ranked the lowest, with short anneals. DFT relaxed up to 5 of each count, and a lower one may exist.", "reaction": "4 CH4(g) → CH3CH(CH2)CH3* + 3.5 H2(g)", "how_to_read": "A further copy's energy is the mean for those added since the row before. Structures have z from the clean slab's highest atom, and leave out H. Distances between copies leave out H.", "clean_face_in_rev-vdW-DF2": {"sides_Å": [[10.37, 0.0], [-3.46, 9.77]], "repeats_of_its_smallest_cell": 8, "work_function_eV": 4.91, "highest_atoms_Å": "Al 6.91 6.11 -2.12; Al 1.73 6.11 -2.12; Al 5.18 3.67 -2.12; Al 8.64 1.22 -2.12; Al 0.00 3.67 -2.12; Al 3.46 1.22 -2.12; Al 3.46 8.55 -2.12; Al -1.73 8.55 -2.12; Ru 4.32 6.11 -2.13; Ru -0.86 6.11 -2.13; Ru 2.59 3.67 -2.13; Ru 6.05 1.22 -2.13; Ru 7.78 3.67 -2.13; Ru 0.86 1.22 -2.13; Ru 0.86 8.55 -2.13; Ru 6.05 8.55 -2.13; Al 5.18 7.33 0.00; Al 0.00 7.33 0.00; Al 3.46 4.89 0.00; Al 6.91 2.44 0.00; Al -1.72 4.88 0.00; Al 1.73 2.44 0.00; Al 5.18 0.00 0.00; Al 0.00 0.00 0.00; Ru 6.05 4.89 -0.03; Ru 0.87 4.89 -0.03; Ru 4.32 2.44 -0.03; Ru 7.78 0.00 -0.03; Ru -0.86 2.44 -0.03; Ru 2.59 0.00 -0.03; Ru 2.59 7.33 -0.03; Ru -2.59 7.33 -0.03"}, "layers": [{"copies": 1, "per_nm²": 1.0, "each_further_copy_eV": {"rev-vdW-DF2": 1.79, "r²SCAN+rVV10": 1.9, "optB88-vdW": 1.89, "RPBE": 3.31, "range": "1.52 eV, 68% of their mean size (0.11 eV without RPBE)", "signs": "agree"}, "in_rev-vdW-DF2": {"copies_by_their_bonds": {"C to 1 Al and 2 Ru; C to 1 Ru; H to 1 Ru (×2)": 1}, "bonds_to_the_slab_Å": {"C–Al": "2.38", "C–Ru": "2.23 to 2.40", "H–Ru": "1.81 to 1.95"}, "mean_bader_charge_e": -0.37, "work_function_eV": 4.13, "largest_move_of_a_slab_atom_Å": 0.23, "structure_Å": "C 6.38 6.49 1.75; C 6.36 5.20 2.55; C 7.66 4.88 3.29; C 5.15 5.10 3.49"}}, {"copies": 2, "per_nm²": 2.0, "each_further_copy_eV": {"rev-vdW-DF2": 1.74, "r²SCAN+rVV10": 1.8, "optB88-vdW": 1.81, "RPBE": 3.42, "range": "1.68 eV, 77% of their mean size (0.07 eV without RPBE)", "signs": "agree"}, "mean_of_all_copies_eV": {"rev-vdW-DF2": 1.77, "r²SCAN+rVV10": 1.85, "optB88-vdW": 1.85, "RPBE": 3.36}, "in_rev-vdW-DF2": {"copies_by_their_bonds": {"C to 1 Al and 2 Ru; C to 1 Ru; H to 1 Ru (×2)": 2}, "bonds_to_the_slab_Å": {"C–Al": "2.37", "C–Ru": "2.23 to 2.40", "H–Ru": "1.82 to 1.91"}, "to_the_nearest_other_copy_Å": "3.75", "mean_bader_charge_e": -0.43, "work_function_eV": 3.57, "largest_move_of_a_slab_atom_Å": 0.23, "structure_Å": "C 1.19 6.54 1.72; C 1.18 5.27 2.55; C 2.48 5.01 3.31; C -0.03 5.19 3.48; C 2.92 1.65 1.72; C 2.91 0.39 2.55; C 4.21 0.13 3.31; C 1.70 0.30 3.48"}}, {"copies": 3, "per_nm²": 3.0, "each_further_copy_eV": {"rev-vdW-DF2": 1.92, "r²SCAN+rVV10": 2.03, "optB88-vdW": 1.95, "RPBE": 3.7, "range": "1.78 eV, 74% of their mean size (0.11 eV without RPBE)", "signs": "agree"}, "mean_of_all_copies_eV": {"rev-vdW-DF2": 1.82, "r²SCAN+rVV10": 1.91, "optB88-vdW": 1.88, "RPBE": 3.47}, "in_rev-vdW-DF2": {"copies_by_their_bonds": {"C to 1 Al and 2 Ru; C to 1 Ru; H to 1 Ru (×2)": 3}, "bonds_to_the_slab_Å": {"C–Al": "2.31 to 2.41", "C–Ru": "2.20 to 2.48", "H–Ru": "1.83 to 1.92"}, "to_the_nearest_other_copy_Å": "3.61 to 3.66", "mean_bader_charge_e": -0.44, "work_function_eV": 3.23, "largest_move_of_a_slab_atom_Å": 0.25, "structure_Å": "C 8.12 1.63 1.74; C 8.16 0.37 2.58; C 9.52 0.08 3.23; C 7.08 0.32 3.67; C 6.39 6.53 1.73; C 6.39 5.27 2.57; C 7.70 5.03 3.33; C 5.18 5.19 3.51; C 4.05 0.84 1.67; C 2.89 0.48 2.60; C 2.37 1.69 3.38; C 3.20 -0.69 3.52"}}, {"copies": 4, "per_nm²": 3.9, "each_further_copy_eV": {"rev-vdW-DF2": 2.2, "r²SCAN+rVV10": 2.41, "optB88-vdW": 2.09, "RPBE": 4.16, "range": "2.07 eV, 76% of their mean size (0.32 eV without RPBE)", "signs": "agree"}, "mean_of_all_copies_eV": {"rev-vdW-DF2": 1.91, "r²SCAN+rVV10": 2.03, "optB88-vdW": 1.93, "RPBE": 3.65}, "in_rev-vdW-DF2": {"copies_by_their_bonds": {"C to 1 Al and 2 Ru; C to 1 Ru; H to 1 Ru (×2)": 3, "C to 1 Ru; H to 1 Ru": 1}, "bonds_to_the_slab_Å": {"C–Al": "2.36 to 2.47", "C–Ru": "2.18 to 2.48", "H–Ru": "1.85 to 1.99"}, "to_the_nearest_other_copy_Å": "3.37 to 3.66", "mean_bader_charge_e": -0.4, "work_function_eV": 3.27, "largest_move_of_a_slab_atom_Å": 0.25, "structure_Å": "C 0.81 5.21 2.24; C 2.04 5.50 3.10; C 1.71 5.31 4.59; C 2.59 6.90 2.88; C 8.14 1.66 1.73; C 8.12 0.44 2.63; C 9.46 0.08 3.28; C 7.05 0.56 3.72; C 6.45 6.46 1.77; C 6.57 5.19 2.59; C 7.95 4.95 3.18; C 5.51 5.05 3.67; C 3.99 0.83 1.70; C 2.78 0.58 2.58; C 2.30 1.84 3.30; C 2.96 -0.59 3.56"}}, {"copies": 5, "per_nm²": 4.9, "each_further_copy_eV": {"rev-vdW-DF2": 3.95, "r²SCAN+rVV10": 4.47, "optB88-vdW": 3.57, "RPBE": 5.98, "range": "2.41 eV, 54% of their mean size (0.90 eV without RPBE)", "signs": "agree"}, "mean_of_all_copies_eV": {"rev-vdW-DF2": 2.32, "r²SCAN+rVV10": 2.52, "optB88-vdW": 2.26, "RPBE": 4.11}, "in_rev-vdW-DF2": {"copies_by_their_bonds": {"C to 1 Ru": 2, "C to 1 Ru; H to 1 Ru": 2, "C to 1 Al and 2 Ru; H to 1 Ru": 1}, "bonds_to_the_slab_Å": {"C–Al": "2.30", "C–Ru": "2.15 to 2.30", "H–Ru": "1.86 to 1.98"}, "to_the_nearest_other_copy_Å": "3.25 to 3.45", "mean_bader_charge_e": -0.3, "work_function_eV": 3.96, "largest_move_of_a_slab_atom_Å": 0.21, "structure_Å": "C -3.19 7.36 2.26; C -2.20 7.05 3.39; C -2.68 7.72 4.70; C -1.90 5.58 3.67; C 9.34 2.26 2.26; C 9.32 1.01 3.14; C 9.27 1.40 4.63; C 8.19 0.03 2.86; C 2.79 -0.10 2.24; C 3.40 0.92 3.18; C 3.91 0.26 4.47; C 2.40 2.01 3.54; C 2.41 7.32 2.25; C 1.43 6.59 3.16; C 1.85 6.69 4.65; C 1.21 5.12 2.82; C 4.54 4.05 1.63; C 5.58 4.26 2.74; C 5.02 5.12 3.88; C 6.11 2.96 3.34"}}, {"copies": 6, "per_nm²": 5.9, "each_further_copy_eV": {"rev-vdW-DF2": 5.5, "r²SCAN+rVV10": 5.52, "optB88-vdW": 5.54, "RPBE": 8.24, "range": "2.74 eV, 44% of their mean size (0.04 eV without RPBE)", "signs": "agree"}, "mean_of_all_copies_eV": {"rev-vdW-DF2": 2.85, "r²SCAN+rVV10": 3.02, "optB88-vdW": 2.81, "RPBE": 4.8}, "in_rev-vdW-DF2": {"copies_by_their_bonds": {"C to 1 Ru": 2, "C to 1 Al and 2 Ru; H to 1 Ru": 2, "C to 2 Ru; H to 1 Ru": 2}, "bonds_to_the_slab_Å": {"C–Al": "2.35 to 2.55", "C–Ru": "2.19 to 2.47", "H–Ru": "1.84 to 1.89"}, "to_the_nearest_other_copy_Å": "3.04 to 3.10", "mean_bader_charge_e": -0.34, "work_function_eV": 3.89, "largest_move_of_a_slab_atom_Å": 0.34, "structure_Å": "C -0.59 2.72 2.28; C -1.51 3.18 3.42; C -1.08 2.75 4.84; C -1.65 4.67 3.40; C 4.13 8.38 1.88; C 3.56 8.91 3.21; C 4.11 8.34 4.53; C 3.74 10.41 3.28; C 5.72 3.56 1.87; C 5.15 4.16 3.17; C 5.55 3.46 4.49; C 5.56 5.60 3.32; C -2.00 7.65 2.22; C -2.92 8.07 3.36; C -2.32 7.83 4.76; C -3.29 9.52 3.22; C 2.71 1.65 1.78; C 3.30 1.54 3.22; C 2.35 1.71 4.43; C 4.07 0.26 3.39; C 1.26 6.49 1.95; C 1.94 6.15 3.32; C 1.26 6.82 4.53; C 1.96 4.67 3.62"}}, {"copies": 7, "per_nm²": 6.9, "each_further_copy_eV": {"rev-vdW-DF2": 9.21, "r²SCAN+rVV10": 9.55, "optB88-vdW": 9.09, "RPBE": 12.01, "range": "2.92 eV, 29% of their mean size (0.46 eV without RPBE)", "signs": "agree"}, "mean_of_all_copies_eV": {"rev-vdW-DF2": 3.76, "r²SCAN+rVV10": 3.95, "optB88-vdW": 3.7, "RPBE": 5.83}, "in_rev-vdW-DF2": {"copies_by_their_bonds": {"C to 1 Ru": 4, "C to 1 Al; H to 1 Ru": 1, "C to 1 Ru; H to 1 Ru": 1, "C to 1 Ru (×2); H to 1 Ru (×2)": 1}, "bonds_to_the_slab_Å": {"C–Al": "2.18", "C–Ru": "2.14 to 2.36", "H–Ru": "1.79 to 1.99"}, "to_the_nearest_other_copy_Å": "2.73 to 3.00", "mean_bader_charge_e": -0.34, "work_function_eV": 3.83, "largest_move_of_a_slab_atom_Å": 0.67, "structure_Å": "C -1.26 9.21 2.37; C -0.84 9.48 3.82; C -0.56 8.23 4.68; C -1.84 10.25 4.69; C 5.29 1.81 2.50; C 5.27 2.57 3.87; C 4.29 2.09 4.94; C 6.60 2.63 4.63; C 2.02 8.10 2.27; C 2.84 8.00 3.58; C 2.58 9.15 4.55; C 2.63 6.76 4.42; C 5.14 5.85 2.56; C 5.87 6.04 3.94; C 6.21 7.47 4.31; C 5.27 5.50 5.27; C 2.49 2.79 2.24; C 1.55 3.67 3.10; C 1.86 3.85 4.60; C 1.34 5.00 2.43; C 7.28 4.20 2.18; C 8.55 4.86 2.77; C 8.61 6.35 2.55; C 8.92 4.65 4.26; C 8.68 -0.39 1.94; C 9.50 0.55 2.81; C 9.02 0.67 4.26; C 9.45 1.93 2.21"}}, {"copies": 8, "per_nm²": 7.9, "each_further_copy_eV": {"rev-vdW-DF2": 12.5, "r²SCAN+rVV10": 12.67, "optB88-vdW": 12.89, "RPBE": 15.81, "range": "3.31 eV, 25% of their mean size (0.39 eV without RPBE)", "signs": "agree"}, "mean_of_all_copies_eV": {"rev-vdW-DF2": 4.85, "r²SCAN+rVV10": 5.04, "optB88-vdW": 4.85, "RPBE": 7.08}, "in_rev-vdW-DF2": {"copies_by_their_bonds": {"C to 2 Ru; H to 1 Ru": 4, "C to 1 Ru": 3, "C to 1 Ru; H to 1 Ru": 1}, "bonds_to_the_slab_Å": {"C–Ru": "2.15 to 2.49", "H–Ru": "1.69 to 1.94"}, "to_the_nearest_other_copy_Å": "2.77 to 2.94", "mean_bader_charge_e": -0.29, "work_function_eV": 3.53, "largest_move_of_a_slab_atom_Å": 0.4, "structure_Å": "C -2.00 8.92 1.94; C -1.04 8.50 3.10; C -1.51 8.34 4.58; C -0.17 7.36 2.62; C 4.88 4.07 1.97; C 5.84 3.66 3.13; C 5.43 3.51 4.63; C 6.66 2.48 2.68; C -0.33 1.97 2.40; C -0.31 2.43 3.93; C -1.49 2.79 4.86; C 0.57 1.49 4.74; C 1.19 4.51 2.35; C 1.50 4.90 3.86; C 0.61 5.06 5.14; C 2.54 3.88 4.26; C 4.45 9.55 2.37; C 4.99 9.71 3.81; C 4.22 9.88 5.17; C 5.97 8.59 4.04; C 3.18 6.92 2.52; C 3.13 7.38 4.04; C 1.93 7.74 4.96; C 4.01 6.47 4.89; C 3.34 1.31 1.94; C 4.22 1.15 3.23; C 3.80 0.96 4.71; C 5.22 0.08 2.97; C 6.86 6.13 1.87; C 7.78 5.97 3.13; C 7.34 5.78 4.61; C 8.79 4.92 2.85"}}], "denser_layers": "The search stopped once further copies bound over 3.5 eV more weakly than a lone one on PET-MAD. Beyond 5 in the cell further copies bind over 3.5 eV more weakly than a lone one in rev-vdW-DF2, so those rows are forced packings. A real layer may saturate well before that.", "whether_the_methods_agree_on_further_copies": {"margin_eV": 0.05, "on_each_member's_sign": {"agree": 8, "disagree": 0}, "on_each_pair's_order": {"agree": 27, "disagree": 1}}, "run_times": ["a search for a fragment's layers with the learned potential PET-MAD (168 atoms): 4,133 s on 16 vCPUs (AMD EPYC).", "anneals by molecular dynamics, and relaxations with a learned potential, and not DFT, 8 runs (77 to 168 atoms): 95 to 170 s each on one shared H100.", "relaxations with a learned potential, and not DFT, 8 runs (77 to 168 atoms): 2 to 3 s each on one shared H100.", "rev-vdW-DF2 relaxation of a slab in our DFT code, 33 runs (64 to 168 atoms): 22 to 833 s each on 16 vCPUs (AMD EPYC, Intel Xeon).", "rev-vdW-DF2 single point on a slab in our DFT code, with a search for lower electronic states, 10 runs (64 to 168 atoms): 15 to 1,006 s each on 16 vCPUs (AMD EPYC, Intel Xeon).", "r²SCAN+rVV10 single point on a slab in our DFT code, with a search for lower electronic states, 9 runs (64 to 168 atoms): 101 to 430 s each on 16 vCPUs (AMD EPYC, Intel Xeon).", "optB88-vdW single point on a slab in our DFT code, with a search for lower electronic states, 9 runs (64 to 168 atoms): 29 to 142 s each on 16 vCPUs (AMD EPYC, Intel Xeon).", "RPBE single point on a slab in our DFT code, with a search for lower electronic states, 9 runs (64 to 168 atoms): 24 to 74 s each on 16 vCPUs (AMD EPYC, Intel Xeon)."]}